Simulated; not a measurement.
{"formula": "TaCl4", "space_group": "C2/m", "property": "relaxed structure and ground state", "method": {"name": "r²SCAN+rVV10", "program": "dft", "spin_orbit_shift_from": {"band gap": "r²SCAN+rVV10+SOC", "formation energy": "r²SCAN+rVV10+SOC"}, "in_general": "The crystal is relaxed with density functional theory in a plane-wave PAW code, using r²SCAN+rVV10, with spin. That is r²SCAN, a meta-GGA functional, with the nonlocal rVV10 term for dispersion forces. DFT starts from a learned potential's guess (PET-MAD or PET-OMat) where that lies near the starting structure, and from the starting structure too where the guess goes far. A few collinear magnetic orders are tried wherever a moment survives, and the relaxation keeps the starting symmetry unless such an order lowers it. All this is at 0 K, for perfectly ordered crystals, without zero-point energy, spin–orbit coupling or a Hubbard U."}, "values": {"volume_Å3_per_atom": 24.2, "density_g_per_cm3": 4.43, "formation_energy_eV_per_atom": -1.629, "cohesive_energy_eV_per_atom": 4.35, "band_gap_eV": 1.38, "least_direct_gap_eV": 1.41, "formation_energy_with_spin_orbit_eV_per_atom": -1.626, "band_gap_with_spin_orbit_eV": 1.36, "magnetic_order": "none"}, "structure": {"cell": {"a": 11.755, "b": 6.752, "c": 8.177, "beta": 131.78}, "sites": [["Ta", "4g", 0, 0.2185, 0], ["Cl", "4i", 0.2172, 0, 0.1814], ["Cl", "4i", 0.3116, 0, 0.8423], ["Cl", "8j", 0.0299, 0.2446, 0.3078]], "relaxed_in": "r²SCAN+rVV10", "starting_structure": "a measured one from the Crystallography Open Database", "before_relaxation": {"space_group": "C2/m", "cell": {"a": 11.898, "b": 6.775, "c": 8.145, "beta": 131.53}, "sites": [["Ta", "4g", 0, 0.2203, 0], ["Cl", "4i", 0.2129, 0, 0.1855], ["Cl", "4i", 0.3129, 0, 0.8363], ["Cl", "8j", 0.023, 0.2438, 0.3017]]}}, "measured": ["Measured at an unlisted temperature: a = 11.898 Å, b = 6.775 Å, c = 8.145 Å and β = 131.53° (Zeitschrift für Kristallographie 211, 818, 1996; COD 8103875). The relaxed volume is 1.5% smaller. In the measured cell, the relaxed fractional coordinates put every atom within 0.08 Å of its measured place."], "notes_on_the_results": {"notes": ["Relaxed TaCl₄: space group C2/m, 10 atoms in the primitive cell, 24.20 Å³ per atom, 4.43 g/cm³", "Neighbours: Ta has 6 Cl (2 at 2.30, 2 at 2.42 and 2 at 2.52 Å) and 1 Ta at 2.95 Å [TaCl₆ octahedron, angles 82 to 105°]. Cl1 has 2 Ta at 2.42 Å (75° apart). Cl2 has 2 Ta at 2.52 Å (98° apart). Cl3 has 1 Ta at 2.30 Å.", "The strongest bonds, judged by their lengths, form chains, and the shortest contact between those is Cl–Cl at 3.53 Å.", "Formation energy: −1.629 eV per atom, from bcc Ta (space group Im-3m) and Cl₂ molecules.", "Cohesive energy: 4.35 eV per atom, from free atoms. The elements' own are Ta 8.34, Cl 1.31. The calculated values leave out spin–orbit coupling, which lowers the cohesive energy of this crystal by 0.12 eV per atom, to 4.23. That estimate combines the change in its formation energy with those in the elements' own cohesive energies.", "Magnetism: no moments survive from a start with parallel spins.", "Band gap (r²SCAN+rVV10): 1.38 eV, indirect, from a point near k = (0.56, 0.22, −0.72) to Γ. The least direct gap is 1.41 eV, at Γ. Here k is in the reciprocal axes of the conventional cell.", "Band gap in r²SCAN+rVV10, with spin–orbit coupling: 1.36 eV, against 1.38 eV without it. With it the least direct gap is 1.39 eV.", "In r²SCAN+rVV10 the coupling raises the formation energy by 0.003 eV per atom, to −1.626."]}, "run_times": {"this_calculation": ["r²SCAN+rVV10 single point, 2 runs (10 atoms): 7 s (3×3×3 k-mesh) and 11 s (45 k-points, spin-polarised) on 4 vCPUs (AMD EPYC).", "r²SCAN+rVV10 relaxation, 2 runs (10 atoms): 8 s (180 k-points, 2 steps) and 11 s (45 k-points, 8 steps) on 16 vCPUs (AMD EPYC).", "r²SCAN+rVV10 single point with band energies (10 atoms, 45 k-points, bands at 69 k-points): 7 s on 16 vCPUs (AMD EPYC).", "r²SCAN+rVV10 single point with band energies (10 atoms, 45 k-points, bands at 21 k-points): 10 s on 4 vCPUs (AMD EPYC).", "r²SCAN+rVV10+SOC single point with band energies (10 atoms, 3×3×3 k-mesh, bands at 12 k-points): 9 s on 16 vCPUs (AMD EPYC).", "Together these used 11 vCPU-minutes."]}}